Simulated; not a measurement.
{"formula": "CoNi7Si8", "space_group": "P-1", "property": "orbital make-up of the electronic states", "method": {"name": "r²SCAN, with Löwdin's projections of the states", "program": "our DFT code", "known_error": "In our tests on 61 crystals, our DFT code and VASP agreed within 0.05 eV on a centre and 1 point on a share nine times in ten, but another choice of orbitals often changes a share by 10 to 60% of itself, and typically moves a centre by 0.1 eV, or by 0.3 for an early metal's d and 0.7 for a metal's p."}, "notes": ["Our DFT code projects the states on free atoms' orbitals, made orthogonal by Löwdin's method, and our own script averages over energy, so counts and shares are approximate.", "A shell's centre is the mean energy of the middle 80% of its filled states, over all its element's atoms, and its marks are the means around their 10% and 90% points. Its count includes its share of the bonds, so a formally empty shell has one too.", "Energies are from the Fermi level, and states are counted down to −12 eV, or −17 for Si 3p. A shell may have gaps between its marks, so its centre is a mean and needn't be a level. Weight in a distant band can pull a mark far out, and the centre too.", "Densities of states are of both spins, and are converged to about 5%, except beside narrow peaks and in dips. Those at the Fermi level are averaged over about 0.1 eV, so beside a steep edge they take in its tail.", "The rest of the states lies in shells that aren't named, such as most elements' outer s, or in no orbital, as between the atoms. Most metals' empty p shells aren't projected on, so their neighbours' counts and shares take in part of that weight.", "The remaining notes are on the crystal's structure and ground state.", "r²SCAN puts the magnetic metals Cr, Fe and Co too low in energy beside many of their compounds, so one that has been made can seem unstable, most of all where that element is among its competing phases."], "structure": {"cell": {"a": 7.584, "b": 7.594, "c": 8.358, "alpha": 114.41, "beta": 114.36, "gamma": 95.2}, "sites": [["Co", "2i", 0.0947, 0.2865, 0.374], ["Ni", "2i", 0.0367, 0.3459, 0.8735], ["Ni", "2i", 0.1533, 0.9639, 0.1242], ["Ni", "2i", 0.2126, 0.9029, 0.6225], ["Ni", "2i", 0.2856, 0.5969, 0.3752], ["Ni", "2i", 0.3476, 0.5366, 0.8774], ["Ni", "2i", 0.4047, 0.2145, 0.6269], ["Ni", "2i", 0.4658, 0.1552, 0.1263], ["Si", "2i", 0.0152, 0.4361, 0.6228], ["Si", "2i", 0.0686, 0.9912, 0.3747], ["Si", "2i", 0.1823, 0.265, 0.1284], ["Si", "2i", 0.2335, 0.8173, 0.873], ["Si", "2i", 0.262, 0.6828, 0.1252], ["Si", "2i", 0.3176, 0.2359, 0.8755], ["Si", "2i", 0.4259, 0.51, 0.6218], ["Si", "2i", 0.4865, 0.0684, 0.3751]], "relaxed_in": "r²SCAN", "starting_structure": "an ordered model of a disordered alloy, made by putting other elements into a structure from the Materials Project or the Crystallography Open Database and relaxing it with the learned potential PET-OMat"}, "values": {"filled_shells": {"Co 3d": {"electrons_per_atom": 8.1, "centre_eV": -2.31, "lower_mark_eV": -4.5, "upper_mark_eV": -1.0}, "Ni 3d": {"electrons_per_atom": 8.9, "centre_eV": -3.03, "lower_mark_eV": -4.8, "upper_mark_eV": -1.6}, "Si 3p": {"electrons_per_atom": 2.9, "centre_eV": -4.7, "lower_mark_eV": -9.3, "upper_mark_eV": -1.5}}, "states_at_the_fermi_level_per_eV_per_atom": 0.24, "mean_states_per_eV_per_atom_in_ranges_from_the_fermi_level": {"−1.5 to 0 eV": 0.4, "−0.3 to 0 eV": 0.23, "0 to 0.3 eV": 0.27, "0 to 1.5 eV": 0.32}, "shares_at_the_fermi_level_percent": {"Ni 3d": 43, "Si 3p": 32, "Co 3d": 11, "the rest": 14}, "states_at_the_fermi_level_per_eV_per_atom_of_its_element": {"Co 3d": 0.43, "Ni 3d": 0.23, "Si 3p": 0.15}}, "ground_state": {"method": "r²SCAN", "program": "our DFT code", "energy_above_hull_meV_per_atom": 2, "magnetic_order": "none"}, "notes_on_the_results": {"notes": ["Within 1.5 eV of the Fermi level the density of states, per eV and atom and averaged over about 0.1 eV, is highest (0.92) at the lower end of that range. Within 1.5 eV of the Fermi level it is lowest (0.23) at −0.10 eV."]}, "run_times": {"this_property": ["Our DFT code, r²SCAN single point with density of states (32 atoms, 6×6×6 k-mesh, 10×10×10 k-mesh for the density of states): 5.5 min on 16 vCPUs (AMD EPYC)."]}}